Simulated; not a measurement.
{"formula": "GeRuS", "space_group": "Pmn2_1", "property": "refractive index and optical absorption", "method": {"name": "r²SCAN by independent particles, moved to HSE06's gap, without excitons, local fields, phonons or spin–orbit coupling", "program": "dft", "known_error": "In our tests on 54 crystals with direct gaps over 1.2 eV, it missed the refractive index measured below the gap by 3% on average, while Abbe numbers were about a quarter too high, and absorption near the edge was often only half the measured."}, "notes": ["The onsets share the error of HSE06's gap. In our tests on 13 compounds of Ru, Rh or Os without moments, to which it gave under 2.3 eV, HSE06's gap was always wider than the measured one, by 0.35 eV on average.", "Coordinates of k are in the reciprocal axes of the conventional cell."], "caution": "Some of these results are doubtful; see the notes after them.", "structure": {"cell": {"a": 2.969, "b": 5.312, "c": 6.063}, "sites": [["Ge", "2a", 0, 0.0794, 0], ["Ru", "2a", 0, 0.2752, 0.3592], ["S", "2a", 0, 0.4236, 0.7373]], "relaxed_in": "r²SCAN", "starting_structure": "a calculated one from the Alexandria database"}, "values": {"refractive_index_at_long_wavelengths": 3.96, "electronic_permittivity": 15.7, "refractive_index_at_589_nm": 5.24, "refractive_index_at_589_nm_by_polarisation": {"along a": 4.72, "along b": 5.7, "along c": 5.27}, "birefringence_at_long_wavelengths": 0.398, "birefringence_at_589_nm": 0.974, "abbe_number": null, "onset_of_direct_absorption_at_1_per_μm_eV": 1.67, "onset_above_band_gap_eV": 0.33, "onset_of_direct_absorption_at_10_per_μm_eV": 2.02, "direct_absorption_at_589_nm_per_μm": 15, "efficiency_of_an_ideal_solar_cell_0.5_μm_thick_by_direct_absorption_percent": 21.9}, "ground_state": {"method": "r²SCAN", "program": "dft", "energy_above_hull_meV_per_atom": 20, "magnetic_order": "none"}, "notes_on_the_results": {"notes": ["Every transition is moved up by 0.63 eV, which makes the least direct gap 1.67 eV, as in HSE06. The band gap in HSE06 is 1.34 eV, and without phonons nothing is absorbed between the two.", "The transition across r²SCAN's least direct gap, at a point near k = (0.23, 0, 0.33), is weak: its Kane energy 2|p|²/m is 0.35 eV, as a mean over polarisations (0.03 along a, 0.00 along b and 1.0 along c). The first transition at that point whose mean Kane energy is 1 eV or more lies 2.39 eV higher.", "Some polarisation reaches 1 per μm at 1.67 eV, and at 1.92 eV all of them do, a spread of 0.25 eV. By axis, it is first reached at 1.80 eV along a, 1.92 eV along b and 1.67 eV along c.", "Up to 9 eV, the mean ε₂, smoothed by 0.1 eV, has a peak of 20 at 4.4 eV.", "Light of 589 nm lies above the direct gap, so the index there is the real part of a complex one, which we haven't tested and which can change fast with the wavelength. The mean index doesn't rise from 656 nm to 486, where it is 4.85 and 4.58, so it has no Abbe number.", "Sunlight (AM1.5G) offers 35.1 mA/cm² above the band gap of 1.34 eV, of which a film 500 nm thick on a mirror, with no reflection at its front, absorbs 23.1 by direct transitions. With only the radiative loss of a perfect absorber with that gap, a film's efficiency would be 21.9%. With so indirect a gap a real film also absorbs with a phonon's help, as silicon does, and could be far more efficient.", "Spin–orbit coupling, which is left out, narrows the band gap by 0.05 eV, and may move the onsets by as much.", "The remaining notes are on the crystal's structure and ground state.", "The crystal lies 20 meV per atom above another structure of this formula, one from Alexandria in space group Pmn2_1 too but with its atoms arranged differently.", "At its size, the gap in r²SCAN is typically 20 to 40% too narrow, by our tests, and can be under half the real one."]}, "run_times": {"this_property": ["HSE06 single point with band energies (6 atoms, 225 k-points, bands at 11 k-points): 23 s on 16 vCPUs (AMD EPYC).", "r²SCAN single point with independent-particle optics (6 atoms, 360 k-points, 180-point k-mesh for the optics, 67 bands, k·p interpolation between the k-points): 35 s on 4 vCPUs (AMD EPYC).", "r²SCAN single point with independent-particle optics (6 atoms, 360 k-points, 1 k-point for the optics, 19 empty bands): 21 s on 4 vCPUs (AMD EPYC).", "Together these used 9.9 vCPU-minutes."]}}